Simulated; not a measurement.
{"formula": "CrNb4C2S4", "space_group": "P2/m", "property": "electric field gradients and quadrupole couplings", "method": {"name": "r²SCAN", "program": "dft", "known_error": "In our tests on 74 crystals, none a known magnet or with a U, 83 quadrupole couplings lay typically 10% from the measured ones, but small ones can be far off, and in four salts with nearly degenerate d orbitals Fe's Mössbauer splittings were mostly 1.6 to 3 times too large."}, "notes": ["The gradients are for atoms at rest. Vzz is the tensor's principal value of largest size. A coupling is the size of eQVzz/h, for the isotope's tabulated quadrupole moment Q (Stone, IAEA, INDC(NDS)-0833, 2021). A site's number counts its element's sites in the structure's order.", "The gradients are those of the magnetic state, whose order, uneven filling of the orbitals or slight distortion can give a site a gradient or an asymmetry that the structure's symmetry forbids. Where it makes a site's atoms differ, the largest is given. An NQR line leaves out the hyperfine field of that order, which would split it.", "The remaining notes are on the crystal's structure and ground state.", "r²SCAN can give a metal moments that are too large, or that the real one lacks, and can choose the wrong order."], "caution": "Some of these results are doubtful; see the notes after them.", "values": {"sites": {"Cr": {"Vzz_1e21_V_per_m2": -0.8, "asymmetry": 0.42, "isotope": "53Cr", "quadrupole_coupling_size_MHz": 2.91, "highest_NQR_line_MHz": 1.5}, "Nb1": {"Vzz_1e21_V_per_m2": -1.75, "asymmetry": 0.18, "Vzz_axis": "towards a neighbouring C", "isotope": "93Nb", "quadrupole_coupling_size_MHz": 13.5, "highest_NQR_line_MHz": 2.25}, "Nb2": {"Vzz_1e21_V_per_m2": 1.38, "asymmetry": 0.58, "Vzz_axis": "towards a neighbouring C", "isotope": "93Nb", "quadrupole_coupling_size_MHz": 10.7, "highest_NQR_line_MHz": 1.73}, "C1": {"Vzz_1e21_V_per_m2": 0.26, "asymmetry": 0.34}, "C2": {"Vzz_1e21_V_per_m2": 0.63, "asymmetry": 0.03}, "S1": {"Vzz_1e21_V_per_m2": 3.61, "asymmetry": 0.05, "isotope": "33S", "quadrupole_coupling_size_MHz": 6.05, "highest_NQR_line_MHz": 3.03}, "S2": {"Vzz_1e21_V_per_m2": -4.19, "asymmetry": 0.24, "isotope": "33S", "quadrupole_coupling_size_MHz": 7.03, "highest_NQR_line_MHz": 3.55}}}, "structure": {"cell": {"a": 5.77, "b": 3.336, "c": 8.788, "beta": 102.08}, "sites": [["Cr", "1a", 0, 0, 0], ["Nb", "2m", 0.1188, 0, 0.371], ["Nb", "2n", 0.3688, 0.5, 0.6311], ["C", "1f", 0, 0.5, 0.5], ["C", "1g", 0.5, 0, 0.5], ["S", "2m", 0.2717, 0, 0.826], ["S", "2n", 0.2305, 0.5, 0.171]], "relaxed_in": "r²SCAN", "starting_structure": "a calculated one from the Materials Project"}, "ground_state": {"method": "r²SCAN", "program": "dft", "energy_above_hull_meV_per_atom": 15, "magnetic_order": "antiferromagnetic"}, "notes_on_the_results": {"notes": ["By Löwdin's projections, Nb1's d orbitals hold 4.04 electrons, and dxy + dx²−y² − (dxz + dyz)/2 − dz² is +0.01, with z along the axis of Vzz; Nb2's d orbitals hold 4.03 electrons, and dxy + dx²−y² − (dxz + dyz)/2 − dz² is +0.01, with z along the axis of Vzz. These counts move charge from anions to cations, so they compare only between sites with like neighbours, and to about 0.03 electron. A positive imbalance makes Vzz more positive, but uneven p orbitals, which aren't counted, often outweigh it.", "At Cr, C1, C2, S1 and S2, a coarser mesh of k-points may change the gradient by up to a quarter, or by 0.04 × 10²¹ V/m² where it is small."]}, "run_times": {"this_property": ["r²SCAN single point with electric field gradients, 2 runs (22 atoms, spin-polarised): 49 s (280 k-points) and 85 s (540 k-points) on 16 vCPUs (AMD EPYC).", "r²SCAN single point (22 atoms, 280 k-points, spin-polarised): 56 s on 16 vCPUs (AMD EPYC).", "Together these used 51 vCPU-minutes."]}}